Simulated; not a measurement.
{"formula": "HfAg9", "space_group": "C2/m", "property": "electric field gradients and quadrupole couplings", "method": {"name": "r²SCAN", "program": "dft", "known_error": "In our tests on 74 crystals, 83 quadrupole couplings of various elements lay typically 10% from the measured ones, and within 25% four times in five, though small ones can be far off."}, "notes": ["The gradients are for atoms at rest. Vzz is the tensor's principal value of largest size. A coupling is the size of eQVzz/h, for the isotope's tabulated quadrupole moment Q (Stone, IAEA, INDC(NDS)-0833, 2021). A site's number counts its element's sites in the structure's order.", "Spin–orbit coupling is left out, which can move the gradients at and beside Hf. In our tests it moved some heavy elements' by next to nothing, and Bi's in Bi₂Se₃ by over half."], "caution": "Some of these results are doubtful; see the notes after them.", "structure": {"cell": {"a": 9.256, "b": 4.045, "c": 9.377, "beta": 90.82}, "sites": [["Hf", "2a", 0, 0, 0], ["Ag", "2d", 0, 0.5, 0.5], ["Ag", "4i", 0.1002, 0, 0.3024], ["Ag", "4i", 0.2011, 0, 0.5997], ["Ag", "4i", 0.299, 0, 0.9003], ["Ag", "4i", 0.4024, 0, 0.2028]], "relaxed_in": "r²SCAN", "starting_structure": "a guess, made by putting other elements into another crystal's structure, and relaxing or resizing it with learned potentials"}, "values": {"sites": {"Hf": {"Vzz_1e21_V_per_m2": -9.7, "asymmetry": 0.92, "Vzz_axis": "along b", "isotope": "177Hf", "quadrupole_coupling_size_MHz": 790, "highest_NQR_line_MHz": 154}, "Ag1": {"Vzz_1e21_V_per_m2": -1.28, "asymmetry": 0.03}, "Ag2": {"Vzz_1e21_V_per_m2": 2.33, "asymmetry": 0.28}, "Ag3": {"Vzz_1e21_V_per_m2": 1.82, "asymmetry": 0.57}, "Ag4": {"Vzz_1e21_V_per_m2": 3.2, "asymmetry": 0.89}, "Ag5": {"Vzz_1e21_V_per_m2": 2.47, "asymmetry": 0.83}}}, "ground_state": {"method": "r²SCAN", "program": "dft", "energy_above_hull_meV_per_atom": 47, "magnetic_order": "none"}, "notes_on_the_results": {"notes": ["At Ag1, Ag2, Ag3, Ag4 and Ag5, a coarser mesh of k-points may change the gradient by up to a quarter, or by 0.04 × 10²¹ V/m² where it is small.", "Where the asymmetry is near 1, Vzz's sign and axis say little."]}, "run_times": {"this_property": ["r²SCAN single point with electric field gradients, 2 runs (10 atoms): 33 s (1,176 k-points) and 51 s (2,430 k-points) on 16 vCPUs (AMD EPYC)."]}}